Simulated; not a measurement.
{"material": "Al₀.₀₆₂₅Ga₀.₉₃₇₅N/In₀.₃₇₅Al₀.₅Ga₀.₁₂₅N on GaN(0001)", "family": "junctions of wurtzite nitrides and oxides", "design": {"substrate": "GaN", "face": "0001", "first": "Al0.0625Ga0.9375N", "second": "In0.375Al0.5Ga0.125N"}, "junction": "Al₀.₀₆₂₅Ga₀.₉₃₇₅N/In₀.₃₇₅Al₀.₅Ga₀.₁₂₅N on GaN(0001)", "substrate": "GaN", "face": "0001", "method": "VASP 6.6.1, with our DFT code for larger cells. Each layer is strained to the substrate's lattice and relaxed in r²SCAN+rVV10. Its band edges are HSE06's, plus the shift that spin–orbit coupling gives the valence edge in r²SCAN. A superlattice of the two, relaxed in r²SCAN, lines them up. An alloy's conduction edge is the centre of its lowest unfolded valley. For the second layer, our DFT code then relaxed the small cell and several random ones of 256 atoms in r²SCAN+rVV10, under the same strain, and calculated their levels in HSE06. The random cells' mean edges take the place of the small cell's. They are lined up with that cell by the mean potential at their atoms. The two programs' energies are matched at the small cell's highest filled and lowest empty levels, and our DFT code's unfolded weights are scaled to match VASP's in the small cell. The superlattice, the spin–orbit shift and the structures that are shown are the small cell's.", "check_against_measurements": {"summary": "Against ten measured wurtzite junctions, all with GaN or ZnO as one side, changes in the barrier for holes were worse than predicting none. That comes from ScAlN on GaN, which missed a second-hand value (Jin et al., 2020, as quoted by Lonergan et al., 2026) by 0.79 eV. Our DFT code gives the same barrier within 0.01, and the cause is unchecked. Scandium was left out of these rules after that was seen. The other nine missed by 0.07 on average, where their measured barriers average only 0.11 and none is over 0.25, so they miss the bar too. Of four barriers for electrons, two came out at about half the measured value, and one at over twice it. Larger barriers are unchecked, and the gaps weren't scored.", "properties": {"barrier for electrons": {"bar": "missed, with only four measured junctions against the six needed, which were 0.18 eV off on barriers that average 0.33", "least_change_taken_as_resolved": "0.35 eV"}, "barrier for holes": {"bar": "missed, with an error in a change of 0.25 eV, or 0.09 without one junction with scandium, where predicting no change has 0.17 and the bar is half of that", "least_change_taken_as_resolved": "0.35 eV"}}, "failed": {"barrier for holes, counting one junction with scandium, which was then left out of the family": "an error in a change of 0.25 eV, against a bar of 0.09 and 0.17 for predicting no change"}}, "limits": "The atoms are at rest and the interfaces abrupt. Each layer is taken as coherent and uniform, whether or not it could be grown so. This method's gaps are mostly too small, by up to about 0.3 eV in cubic III–V compounds, 0.5 in cubic II–VI ones and 0.9 in ZnO, so it can close a narrow gap that is really open. On this polar face the layers' polarisation gives them fields. The barriers are the steps at the interfaces, without those. In the second layer, the small cell lines indium up in a chain, which tends to lift and split its top valence levels. That is why the edges are from larger cells. The splitting and the structures that are shown, the superlattice's too, have the chain, and aren't the random alloy's. The random cells' standard errors are only from the scatter between them, and their edges aren't known to have converged with their size. In the second layer, the highest level of some random cells is a tail state with little of Γ's weight, and their band itself lies lower. The alloy of the first layer has only its small cell. An alloy's small cell can split its top valence bands without any strain, which lifts its valence edge. The small cell also mixes the valleys, so the conduction edge can lie 0.3 eV or more above the cell's lowest level, and is then uncertain by about 0.1. The line-up is the mean over two cuts of the alloy's cell, of which the first is shown. The check against measurements was made without the larger cells, so it doesn't test that step.", "definition": "A barrier is the step in energy that a carrier meets in passing from the first layer into the second, as the mean of the superlattice's two interfaces. For electrons it is the second layer's conduction edge less the first's, and for holes the first layer's valence edge less the second's.", "barriers_eV": {"HSE06": {"electrons": -0.621, "holes": -0.044}, "HSE06 with spin–orbit coupling": {"electrons": -0.621, "holes": -0.041}}, "alignment_as_calculated": "of type I, with both carriers in the second layer, though its smaller barrier is near enough to zero for the method's error to change the type", "fields_along_0001_in_the_superlattices_layers_MV_per_cm": [2.3, -2.8], "first_layer": {"material": "Al0.0625Ga0.9375N", "cell": "one special quasirandom structure of 32 atoms", "unstrained_a_by_Vegards_law_A": 3.177, "mean_strain_in_plane_percent": 0.16, "strain_along_growth_axis_percent": -0.05, "mean_tensile_stress_in_plane_GPa": 0.8, "mean_bond_lengths_A": {"Al–N": 1.897, "Ga–N": 1.948}, "band_gap_eV": {"HSE06": 3.349, "HSE06 with spin–orbit coupling": 3.346}, "HSE06_valleys_above_conduction_edge_eV": {"Γ": [0.0], "U": [2.1, 2.1, 2.1], "K": [2.98], "M": [3.01, 3.01, 3.01]}, "r2SCAN_splitting_of_top_two_valence_bands_by_strain_and_the_cells_low_symmetry_eV": 0.004, "structure_before_relaxing": {"cell_A": [[6.364, 0.0, 0.0], [-3.182, 5.511, 0.0], [0.0, 0.0, 10.326]], "symbols": ["Al", "N", "Ga", "N", "Ga", "N", "Ga", "N", "Ga", "N", "Ga", "N", "Ga", "N", "Ga", "N", "Ga", "N", "Ga", "N", "Ga", "N", "Ga", "N", "Ga", "N", "Ga", "N", "Ga", "N", "Ga", "N"], "positions_A": [[0.0, 1.837, 1.291], [0.0, 1.837, 3.227], [1.591, 0.919, 3.872], [1.591, 0.919, 0.645], [0.0, 1.837, 6.454], [0.0, 1.837, 8.39], [1.591, 0.919, 9.035], [1.591, 0.919, 5.809], [-1.591, 4.593, 1.291], [-1.591, 4.593, 3.227], [0.0, 3.674, 3.872], [0.0, 3.674, 0.645], [-1.591, 4.593, 6.454], [-1.591, 4.593, 8.39], [0.0, 3.674, 9.035], [0.0, 3.674, 5.809], [3.182, 1.837, 1.291], [3.182, 1.837, 3.227], [4.773, 0.919, 3.872], [4.773, 0.919, 0.645], [3.182, 1.837, 6.454], [3.182, 1.837, 8.39], [4.773, 0.919, 9.035], [4.773, 0.919, 5.809], [1.591, 4.593, 1.291], [1.591, 4.593, 3.227], [3.182, 3.674, 3.872], [3.182, 3.674, 0.645], [1.591, 4.593, 6.454], [1.591, 4.593, 8.39], [3.182, 3.674, 9.035], [3.182, 3.674, 5.809]]}, "structure_after_relaxing": {"cell_A": [[6.364, 0.0, 0.0], [-3.182, 5.511, 0.0], [0.0, 0.0, 10.33]], "symbols": ["Al", "N", "Ga", "N", "Ga", "N", "Ga", "N", "Ga", "N", "Ga", "N", "Ga", "N", "Ga", "N", "Ga", "N", "Ga", "N", "Ga", "N", "Ga", "N", "Ga", "N", "Ga", "N", "Ga", "N", "Ga", "N"], "positions_A": [[-0.0, 1.837, 1.282], [-0.0, 1.837, 3.179], [1.585, 0.922, 3.859], [1.556, 0.939, 0.671], [0.0, 1.837, 6.452], [-0.0, 1.837, 8.399], [1.588, 0.92, 9.043], [1.589, 0.92, 5.811], [-1.59, 4.594, 1.284], [-1.591, 4.593, 3.234], [-0.0, 3.667, 3.859], [0.0, 3.634, 0.671], [-1.589, 4.594, 6.45], [-1.588, 4.594, 8.404], [-0.0, 3.671, 9.043], [-0.0, 3.672, 5.811], [3.182, 1.836, 1.284], [3.182, 1.837, 3.234], [4.779, 0.922, 3.859], [4.808, 0.939, 0.671], [3.182, 1.835, 6.45], [3.182, 1.834, 8.404], [4.776, 0.92, 9.043], [4.775, 0.92, 5.811], [1.59, 4.594, 1.284], [1.591, 4.593, 3.234], [3.182, 3.674, 3.868], [3.182, 3.674, 0.65], [1.589, 4.594, 6.45], [1.588, 4.594, 8.404], [3.182, 3.674, 9.033], [3.182, 3.674, 5.82]]}}, "second_layer": {"material": "In0.375Al0.5Ga0.125N", "cell": "one special quasirandom structure of 32 atoms, and 12 random cells of 256 for its edges", "unstrained_a_by_Vegards_law_A": 3.277, "mean_strain_in_plane_percent": -2.9, "strain_along_growth_axis_percent": 2.3, "mean_tensile_stress_in_plane_GPa": -10.9, "mean_bond_lengths_A": {"Al–N": 1.901, "Ga–N": 1.947, "In–N": 2.096}, "band_gap_eV": {"HSE06": 2.684, "HSE06 with spin–orbit coupling": 2.684}, "standard_errors_of_the_random_cells_mean_eV": {"valence_edge": 0.023, "conduction_edge": 0.013, "gap": 0.036}, "small_cells_HSE06_valleys_above_its_own_conduction_edge_eV": {"Γ": [0.0], "U": [2.14, 2.22, 2.14], "K": [2.74], "M": [3.1, 3.22, 3.1]}, "small_cells_r2SCAN_splitting_of_top_two_valence_bands_by_strain_and_its_low_symmetry_eV": 0.18, "small_cells_own_highest_level_above_the_valence_edge_eV": 0.259, "structure_before_relaxing": {"cell_A": [[6.364, 0.0, 0.0], [-3.182, 5.511, 0.0], [0.0, 0.0, 10.738]], "symbols": ["In", "N", "Al", "N", "Al", "N", "In", "N", "Al", "N", "In", "N", "Al", "N", "Ga", "N", "In", "N", "Al", "N", "Al", "N", "In", "N", "Al", "N", "In", "N", "Al", "N", "Ga", "N"], "positions_A": [[0.0, 1.837, 1.342], [0.0, 1.837, 3.356], [1.591, 0.919, 4.027], [1.591, 0.919, 0.671], [0.0, 1.837, 6.711], [0.0, 1.837, 8.725], [1.591, 0.919, 9.396], [1.591, 0.919, 6.04], [-1.591, 4.593, 1.342], [-1.591, 4.593, 3.356], [0.0, 3.674, 4.027], [0.0, 3.674, 0.671], [-1.591, 4.593, 6.711], [-1.591, 4.593, 8.725], [0.0, 3.674, 9.396], [0.0, 3.674, 6.04], [3.182, 1.837, 1.342], [3.182, 1.837, 3.356], [4.773, 0.919, 4.027], [4.773, 0.919, 0.671], [3.182, 1.837, 6.711], [3.182, 1.837, 8.725], [4.773, 0.919, 9.396], [4.773, 0.919, 6.04], [1.591, 4.593, 1.342], [1.591, 4.593, 3.356], [3.182, 3.674, 4.027], [3.182, 3.674, 0.671], [1.591, 4.593, 6.711], [1.591, 4.593, 8.725], [3.182, 3.674, 9.396], [3.182, 3.674, 6.04]]}, "structure_after_relaxing": {"cell_A": [[6.364, 0.0, 0.0], [-3.182, 5.511, 0.0], [0.0, 0.0, 10.793]], "symbols": ["In", "N", "Al", "N", "Al", "N", "In", "N", "Al", "N", "In", "N", "Al", "N", "Ga", "N", "In", "N", "Al", "N", "Al", "N", "In", "N", "Al", "N", "In", "N", "Al", "N", "Ga", "N"], "positions_A": [[-0.0, 1.851, 1.486], [-0.0, 1.697, 3.62], [1.591, 0.872, 4.149], [1.591, 0.805, 0.679], [0.0, 1.821, 6.688], [0.0, 1.951, 8.55], [1.591, 0.927, 9.397], [1.591, 0.865, 6.087], [-1.591, 4.603, 1.287], [-1.591, 4.756, 3.189], [0.0, 3.74, 4.115], [0.0, 3.799, 0.615], [-1.591, 4.568, 6.796], [-1.591, 4.483, 8.668], [-0.0, 3.67, 9.385], [-0.0, 3.683, 6.234], [3.182, 1.851, 1.486], [3.182, 1.697, 3.62], [4.773, 0.872, 4.149], [4.773, 0.805, 0.679], [3.182, 1.821, 6.688], [3.182, 1.951, 8.55], [4.773, 0.927, 9.397], [4.773, 0.865, 6.087], [1.591, 4.603, 1.287], [1.591, 4.756, 3.189], [3.182, 3.74, 4.115], [3.182, 3.799, 0.615], [1.591, 4.568, 6.796], [1.591, 4.483, 8.668], [3.182, 3.67, 9.385], [3.182, 3.683, 6.234]]}}, "superlattice_before_relaxing": {"cell_A": [[6.364, 0.0, 0.0], [-3.182, 5.511, 0.0], [0.0, 0.0, 31.684]], "symbols": ["Al", "N", "Ga", "N", "Ga", "N", "Ga", "N", "Ga", "N", "Ga", "N", "Ga", "N", "Ga", "N", "Ga", "N", "Ga", "N", "Ga", "N", "Ga", "N", "Ga", "N", "Ga", "N", "Ga", "N", "Ga", "N", "Al", "N", "Ga", "N", "Ga", "N", "Ga", "N", "Ga", "N", "Ga", "N", "Ga", "N", "Ga", "N", "In", "N", "Al", "N", "Al", "N", "In", "N", "Al", "N", "In", "N", "Al", "N", "Ga", "N", "In", "N", "Al", "N", "Al", "N", "In", "N", "Al", "N", "In", "N", "Al", "N", "Ga", "N", "In", "N", "Al", "N", "Al", "N", "In", "N", "In", "N", "Al", "N", "Al", "N", "In", "N"], "positions_A": [[-0.0, 1.837, 1.282], [-0.0, 1.837, 3.179], [1.585, 0.922, 3.859], [1.556, 0.939, 0.671], [0.0, 1.837, 6.452], [-0.0, 1.837, 8.399], [1.588, 0.92, 9.043], [1.589, 0.92, 5.811], [-1.59, 4.594, 1.284], [-1.591, 4.593, 3.234], [-0.0, 3.667, 3.859], [-0.0, 3.634, 0.671], [-1.589, 4.594, 6.45], [-1.588, 4.594, 8.404], [-0.0, 3.671, 9.043], [-0.0, 3.672, 5.811], [3.182, 1.836, 1.284], [3.182, 1.837, 3.234], [4.779, 0.922, 3.859], [4.808, 0.939, 0.671], [3.182, 1.835, 6.45], [3.182, 1.834, 8.404], [4.776, 0.92, 9.043], [4.775, 0.92, 5.811], [1.59, 4.594, 1.284], [1.591, 4.593, 3.234], [3.182, 3.674, 3.868], [3.182, 3.674, 0.65], [1.589, 4.594, 6.45], [1.588, 4.594, 8.404], [3.182, 3.674, 9.033], [3.182, 3.674, 5.82], [-0.0, 1.837, 11.612], [-0.0, 1.837, 13.509], [1.585, 0.922, 14.189], [1.556, 0.939, 11.001], [-1.59, 4.594, 11.615], [-1.591, 4.593, 13.565], [-0.0, 3.667, 14.189], [-0.0, 3.634, 11.001], [3.182, 1.836, 11.615], [3.182, 1.837, 13.565], [4.779, 0.922, 14.189], [4.808, 0.939, 11.001], [1.59, 4.594, 11.615], [1.591, 4.593, 13.565], [3.182, 3.674, 14.199], [3.182, 3.674, 10.98], [-0.0, 1.851, 16.981], [-0.0, 1.697, 19.116], [1.591, 0.872, 19.644], [1.591, 0.805, 16.175], [-0.0, 1.821, 22.183], [0.0, 1.951, 24.046], [1.591, 0.927, 24.892], [1.591, 0.865, 21.583], [-1.591, 4.603, 16.783], [-1.591, 4.756, 18.685], [0.0, 3.74, 19.61], [-0.0, 3.799, 16.11], [-1.591, 4.568, 22.292], [-1.591, 4.483, 24.163], [-0.0, 3.67, 24.88], [-0.0, 3.683, 21.729], [3.182, 1.851, 16.981], [3.182, 1.697, 19.116], [4.773, 0.872, 19.644], [4.773, 0.805, 16.175], [3.182, 1.821, 22.183], [3.182, 1.951, 24.046], [4.773, 0.927, 24.892], [4.773, 0.865, 21.583], [1.591, 4.603, 16.783], [1.591, 4.756, 18.685], [3.182, 3.74, 19.61], [3.182, 3.799, 16.11], [1.591, 4.568, 22.292], [1.591, 4.483, 24.163], [3.182, 3.67, 24.88], [3.182, 3.683, 21.729], [-0.0, 1.851, 27.774], [-0.0, 1.697, 29.909], [1.591, 0.872, 30.437], [1.591, 0.805, 26.967], [-1.591, 4.603, 27.575], [-1.591, 4.756, 29.477], [0.0, 3.74, 30.403], [-0.0, 3.799, 26.903], [3.182, 1.851, 27.774], [3.182, 1.697, 29.909], [4.773, 0.872, 30.437], [4.773, 0.805, 26.967], [1.591, 4.603, 27.575], [1.591, 4.756, 29.477], [3.182, 3.74, 30.403], [3.182, 3.799, 26.903]]}, "superlattice_after_relaxing": {"cell_A": [[6.364, 0.0, 0.0], [-3.182, 5.511, 0.0], [0.0, 0.0, 31.684]], "symbols": ["Al", "N", "Ga", "N", "Ga", "N", "Ga", "N", "Ga", "N", "Ga", "N", "Ga", "N", "Ga", "N", "Ga", "N", "Ga", "N", "Ga", "N", "Ga", "N", "Ga", "N", "Ga", "N", "Ga", "N", "Ga", "N", "Al", "N", "Ga", "N", "Ga", "N", "Ga", "N", "Ga", "N", "Ga", "N", "Ga", "N", "Ga", "N", "In", "N", "Al", "N", "Al", "N", "In", "N", "Al", "N", "In", "N", "Al", "N", "Ga", "N", "In", "N", "Al", "N", "Al", "N", "In", "N", "Al", "N", "In", "N", "Al", "N", "Ga", "N", "In", "N", "Al", "N", "Al", "N", "In", "N", "In", "N", "Al", "N", "Al", "N", "In", "N"], "positions_A": [[-0.0, 1.761, 1.276], [0.0, 1.78, 3.184], [1.586, 0.89, 3.902], [1.555, 0.862, 0.602], [0.0, 1.812, 6.491], [0.0, 1.822, 8.43], [1.589, 0.907, 9.08], [1.589, 0.898, 5.844], [-1.589, 4.564, 1.373], [-1.59, 4.56, 3.3], [0.0, 3.615, 3.888], [-0.0, 3.596, 0.803], [-1.588, 4.568, 6.477], [-1.588, 4.582, 8.426], [0.0, 3.66, 9.07], [0.0, 3.64, 5.837], [3.182, 1.76, 1.279], [3.182, 1.786, 3.24], [4.778, 0.89, 3.902], [4.809, 0.862, 0.602], [3.182, 1.811, 6.491], [3.182, 1.819, 8.436], [4.776, 0.907, 9.08], [4.775, 0.898, 5.844], [1.589, 4.564, 1.373], [1.59, 4.56, 3.3], [3.182, 3.626, 3.902], [3.182, 3.637, 0.785], [1.589, 4.568, 6.477], [1.588, 4.582, 8.426], [3.182, 3.663, 9.058], [3.182, 3.644, 5.849], [0.0, 1.848, 11.641], [0.0, 1.871, 13.534], [1.584, 0.931, 14.181], [1.556, 0.941, 11.033], [-1.589, 4.589, 11.639], [-1.591, 4.596, 13.577], [0.0, 3.698, 14.245], [0.0, 3.635, 11.016], [3.182, 1.848, 11.647], [3.182, 1.87, 13.593], [4.78, 0.931, 14.181], [4.808, 0.941, 11.033], [1.59, 4.589, 11.639], [1.591, 4.596, 13.577], [3.182, 3.707, 14.256], [3.182, 3.678, 10.995], [0.0, 1.835, 16.946], [0.0, 1.743, 19.092], [1.592, 0.931, 19.635], [1.587, 0.814, 16.084], [-0.0, 1.862, 22.156], [-0.0, 1.977, 24.019], [1.591, 0.947, 24.848], [1.591, 0.909, 21.567], [-1.591, 4.648, 16.811], [-1.59, 4.826, 18.694], [-0.0, 3.784, 19.577], [0.0, 3.822, 16.217], [-1.591, 4.604, 22.256], [-1.592, 4.505, 24.128], [-0.0, 3.696, 24.84], [-0.0, 3.721, 21.701], [3.182, 1.832, 16.938], [3.182, 1.743, 19.087], [4.772, 0.931, 19.635], [4.777, 0.814, 16.084], [3.182, 1.863, 22.157], [3.182, 1.978, 24.019], [4.772, 0.947, 24.848], [4.772, 0.909, 21.567], [1.591, 4.648, 16.811], [1.59, 4.826, 18.694], [3.182, 3.784, 19.574], [3.182, 3.824, 16.224], [1.591, 4.604, 22.256], [1.591, 4.505, 24.128], [3.182, 3.695, 24.842], [3.182, 3.721, 21.699], [-0.0, 1.858, 27.707], [-0.0, 1.682, 29.833], [1.587, 0.86, 30.358], [1.591, 0.801, 26.924], [-1.591, 4.602, 27.532], [-1.589, 4.731, 29.44], [-0.0, 3.711, 30.365], [-0.0, 3.808, 26.861], [3.182, 1.853, 27.713], [3.182, 1.677, 29.845], [4.776, 0.86, 30.358], [4.773, 0.801, 26.924], [1.59, 4.602, 27.532], [1.588, 4.731, 29.44], [3.182, 3.711, 30.353], [3.182, 3.805, 26.865]]}, "run_times": ["r²SCAN+rVV10 relaxation of the 32-atom cell in our DFT code (32 atoms): 21 s on 16 vCPUs (Intel Xeon).", "HSE06 levels of the 32-atom cell in our DFT code (32 atoms): 22 s on 16 vCPUs (AMD EPYC).", "r²SCAN+rVV10 relaxation of a random cell of 256 atoms in our DFT code, 12 runs (256 atoms): 124 to 541 s each on 32 vCPUs (AMD EPYC, Intel Xeon).", "HSE06 levels of a random cell of 256 atoms in our DFT code, 6 runs (256 atoms): 106 to 357 s each on 32 vCPUs (AMD EPYC, Intel Xeon).", "HSE06 levels of a random cell of 256 atoms in our DFT code, 6 runs (256 atoms): 17 to 24 s each on one H100."]}